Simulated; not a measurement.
{"formula": "Rb2Co(H2P2O7)2·2H2O", "space_group": "P-1", "property": "orbital make-up of the electronic states", "method": {"name": "r²SCAN+U (U = 2.3 eV on Co), with Löwdin's projections of the states", "program": "our DFT code", "known_error": "In our tests on eleven compounds of Cr to Ni, VASP's U, which acts on other orbitals than our DFT code's, gave the d states 1 to 9 points more of the valence edge, in one made the lowest empty state another band's, and moved the d states' centre up by up to 0.4 eV and the anion's p down by up to 0.6 in the five where those were compared, while another choice of orbitals often changes a share by 10 to 60% of itself."}, "notes": ["Our DFT code projects the states on free atoms' orbitals, made orthogonal by Löwdin's method, and our own script averages over energy, so counts and shares are approximate.", "A shell's centre is the mean energy of the middle 80% of its filled states, over all its element's atoms, and its marks are the means around their 10% and 90% points. Its count includes its share of the bonds, so a formally empty shell has one too.", "What a shell has below the lowest energy that is counted, as in the 2s bands of N, O and F, is left out, so its count can be short.", "Energies are from the valence-band top, and states are counted down to −12 eV, or −17 for Rb 4p. A shell may have gaps between its marks, so its centre is a mean and needn't be a level. Weight in a distant band can pull a mark far out, and the centre too.", "The U lowers the filled states of the shell that it acts on and raises the empty ones, so these figures depend on its size.", "The shares of the highest filled and the lowest empty state are means over any states that are degenerate with them. Those within 0.3 eV can differ, since a flatter band nearby can outweigh that state.", "The rest of the states lies in shells that aren't named, such as most elements' outer s, or in no orbital, as between the atoms. Most metals' empty p shells aren't projected on, so their neighbours' counts and shares take in part of that weight.", "These states are calculated without spin–orbit coupling, which would split Rb 4p.", "The remaining notes are on the crystal's structure and ground state.", "In our tests on oxides, the gap in r²SCAN with a U missed measured ones by 0.5 eV on average, and was about as often too wide as too narrow.", "r²SCAN+U can choose the wrong magnetic order, or give one to a crystal that really has none."], "caution": "The crystal's structure or ground state is in some doubt; see the notes after the results.", "structure": {"cell": {"a": 6.935, "b": 7.41, "c": 7.742, "alpha": 81.1, "beta": 70.73, "gamma": 85.08}, "sites": [["Rb", "2i", 0.4013, 0.7753, 0.2074], ["Co", "1a", 0, 0, 0], ["H", "2i", 0.1217, 0.1856, 0.6477], ["H", "2i", 0.1156, 0.3202, 0.7901], ["H", "2i", 0.2363, 0.4622, 0.041], ["H", "2i", 0.4251, 0.2351, 0.4181], ["P", "2i", 0.1561, 0.2321, 0.2587], ["P", "2i", 0.2602, 0.6932, 0.745], ["O", "2i", 0.0562, 0.2104, 0.7753], ["O", "2i", 0.0856, 0.7339, 0.6463], ["O", "2i", 0.1918, 0.113, 0.1098], ["O", "2i", 0.2356, 0.158, 0.4151], ["O", "2i", 0.2357, 0.4996, 0.8431], ["O", "2i", 0.2465, 0.4247, 0.1709], ["O", "2i", 0.2519, 0.8376, 0.8637], ["O", "2i", 0.4526, 0.707, 0.5687]], "relaxed_in": "r²SCAN+U (U = 2.3 eV on Co)", "starting_structure": "a calculated one from the Materials Project"}, "values": {"filled_shells": {"Rb 4p": {"electrons_per_atom": 6.0, "centre_eV": -9.07, "lower_mark_eV": -9.2, "upper_mark_eV": -8.8}, "Co 3d": {"electrons_per_atom": 7.2, "centre_eV": -1.96, "lower_mark_eV": -5.0, "upper_mark_eV": 0.0}, "H 1s": {"electrons_per_atom": 0.4, "centre_eV": -7.99, "lower_mark_eV": -9.9, "upper_mark_eV": -5.1}, "P 3p": {"electrons_per_atom": 1.1, "centre_eV": -6.26, "lower_mark_eV": -9.9, "upper_mark_eV": -3.1}, "O 2p": {"electrons_per_atom": 5.0, "centre_eV": -3.94, "lower_mark_eV": -8.1, "upper_mark_eV": -1.6}}, "shares_within_0.3_eV_of_the_valence_band_top_percent": {"Co 3d": 83, "O 2p": 15, "the rest": 1}, "shares_within_0.3_eV_of_the_conduction_band_bottom_percent": {"Co 3d": 96, "O 2p": 3, "the rest": 1}, "shares_of_the_highest_filled_state_percent": {"Co 3d": 79, "O 2p": 19, "the rest": 1}, "shares_of_the_lowest_empty_state_percent": {"Co 3d": 96, "O 2p": 2, "the rest": 1}, "other_spins_edge_below_the_valence_band_top_eV": 0.57, "other_spins_edge_above_the_conduction_band_bottom_eV": 0.87, "top_and_bottom_have_opposite_spins": false}, "ground_state": {"method": "r²SCAN+U", "program": "our DFT code", "energy_above_hull_meV_per_atom": 0, "magnetic_order": "ferromagnetic", "kind_of_order_is_decided_in_this_method": false}, "notes_on_the_results": {"notes": ["The highest energy at which Rb 4p holds most of the states is −8.91 eV, with no empty range between that and the next filled states.", "The remaining notes are on the crystal's structure and ground state.", "The magnetic order is undecided, since the lowest states are too close to rank with confidence.", "The electrons with a U may settle in several states, and this is the lowest that a search found in this cell."]}, "run_times": {"this_property": ["Our DFT code, r²SCAN+U single point with density of states (31 atoms, 4×4×4 k-mesh, 576-point k-mesh for the density of states, spin-polarised): 5.6 min on 16 vCPUs (AMD EPYC)."]}}